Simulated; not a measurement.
{"formula": "Ta7(P2O7)8", "space_group": "P-1", "property": "relaxed structure and formation energy", "method": {"name": "r²SCAN", "program": "dft", "known_error": "On oxides and halides in our tests, it missed measured formation enthalpies by 0.07 eV per atom and volumes by 1% on average. Its competing phases and elements may have used any of our builds. Put on one zero, their energies agreed within 0.13 meV per atom in nine of ten, but about one magnetic run in fifty ended in another state."}, "notes": ["The values with spin–orbit coupling rest on a further run, with no atom moved and the spins started along c. All the others leave it out.", "The hull is built from a list of measured and predicted phases of these elements, in the same method. Most of those were relaxed by a learned potential and then loosely by DFT, which in a few left the potential's cell as it was.", "In our tests the cohesive energies of 22 transition metals missed by 0.4 eV per atom on average, and a compound carries its elements' errors in proportion.", "The states at the Fermi level are averaged over about 0.1 eV.", "A label such as Ta1 counts that element's sites, in the structure's order.", "The formation energy is relative to bcc Ta, black P (measured enthalpies usually start from red P or else from white P, which lies higher) and O₂ molecules.", "Without a U, r²SCAN can turn an insulating oxide or halide with moments into a metal.", "The magnetic orders were compared without spin–orbit coupling, which is strong on Ta, and can change which is lowest.", "r²SCAN can give a metal moments that are too large, or that the real one lacks, and can choose the wrong order."], "caution": "Some of these results are doubtful; see the notes after them.", "values": {"formation_energy_eV_per_atom": -2.489, "energy_above_hull_meV_per_atom": 43, "cohesive_energy_eV_per_atom": 5.89, "band_gap_eV": 0.0, "states_at_fermi_level_per_eV_per_atom": 0.09, "unenhanced_sommerfeld_coefficient_mJ_per_K2_per_mol_of_atoms": 0.22, "density_g_per_cm3": 4.02, "volume_Å3_per_atom": 13.89, "magnetic_order": "ferromagnetic", "kind_of_order_is_decided_in_this_method": false, "net_moment_μB_per_formula_unit": 3.0, "formation_energy_with_spin_orbit_eV_per_atom": -2.489, "band_gap_with_spin_orbit_eV": 0.0, "states_at_fermi_level_with_spin_orbit_per_eV_per_atom": 0.1, "dimensions_of_bonding": 3, "is_polar": false, "nearest_neighbours_Å": {"P–O": 1.44, "Ta–O": 1.93}, "neighbours": {"Ta1, Ta2 and Ta7": "6 O at 1.95 to 2.07 Å [TaO₆ octahedron, angles 84 to 96°]", "Ta3, Ta4, Ta5 and Ta6": "6 O at 1.93 to 2.02 Å [TaO₆ octahedron, angles 87 to 93°]", "P1, P2, P3, P4, P5 and P8": "4 O at 1.44 to 1.64 Å", "P6 and P7": "4 O at 1.49 to 1.59 Å", "O1, O2, O3, O4, O5, O6, O7, O8, O9, O10, O11, O13, O17, O18, O21, O22, O23, O25, O26, O27 and O28": "1 P at 1.49 to 1.56 Å and 1 Ta at 1.93 to 2.07 Å (P–O–Ta 135 to 176°)", "O12, O14, O15 and O16": "2 P at 1.55 to 1.64 Å (134 to 145° apart)", "O19, O20 and O24": "1 P at 1.44 to 1.45 Å"}, "lowest_mixture_of_other_formulas": [{"formula": "TaO(PO4)", "space_group": "Pnma", "share_of_atoms": 0.62, "formation_energy_eV_per_atom": -2.812, "structure_is_from": "the Materials Project"}, {"formula": "P2O5", "space_group": "Pnma", "share_of_atoms": 0.372, "formation_energy_eV_per_atom": -2.118, "structure_is_from": "the Materials Project"}, {"formula": "P", "share_of_atoms": 0.008}], "energy_above_that_mixture_meV_per_atom": 43}, "structure": {"cell": {"a": 11.52, "b": 11.543, "c": 11.583, "alpha": 60.27, "beta": 60.41, "gamma": 60.35}, "sites": [["Ta", "1a", 0, 0, 0], ["Ta", "1b", 0, 0, 0.5], ["Ta", "1c", 0, 0.5, 0], ["Ta", "1d", 0.5, 0, 0], ["Ta", "1e", 0.5, 0.5, 0], ["Ta", "1f", 0.5, 0, 0.5], ["Ta", "1g", 0, 0.5, 0.5], ["P", "2i", 0.0886, 0.2924, 0.8149], ["P", "2i", 0.1875, 0.92, 0.7021], ["P", "2i", 0.2005, 0.7114, 0.3778], ["P", "2i", 0.2046, 0.1974, 0.1936], ["P", "2i", 0.2968, 0.6085, 0.8033], ["P", "2i", 0.3004, 0.817, 0.0649], ["P", "2i", 0.3105, 0.3039, 0.3026], ["P", "2i", 0.3997, 0.1943, 0.7013], ["O", "2i", 0.0021, 0.8017, 0.0725], ["O", "2i", 0.046, 0.3784, 0.6851], ["O", "2i", 0.0706, 0.005, 0.7978], ["O", "2i", 0.0821, 0.3856, 0.8782], ["O", "2i", 0.0973, 0.8382, 0.4345], ["O", "2i", 0.1036, 0.3388, 0.1327], ["O", "2i", 0.1158, 0.6095, 0.4449], ["O", "2i", 0.1301, 0.105, 0.3291], ["O", "2i", 0.1321, 0.9139, 0.6115], ["O", "2i", 0.1578, 0.5699, 0.8946], ["O", "2i", 0.1666, 0.359, 0.3985], ["O", "2i", 0.1947, 0.7811, 0.2171], ["O", "2i", 0.2091, 0.9286, 0.9739], ["O", "2i", 0.2412, 0.1825, 0.7842], ["O", "2i", 0.2448, 0.7681, 0.8036], ["O", "2i", 0.305, 0.2274, 0.2243], ["O", "2i", 0.306, 0.1229, 0.0862], ["O", "2i", 0.3097, 0.9801, 0.6107], ["O", "2i", 0.3451, 0.6549, 0.3747], ["O", "2i", 0.3654, 0.6012, 0.6627], ["O", "2i", 0.3707, 0.42, 0.1861], ["O", "2i", 0.3824, 0.6858, 0.0203], ["O", "2i", 0.3832, 0.5259, 0.9066], ["O", "2i", 0.3937, 0.3397, 0.6216], ["O", "2i", 0.4074, 0.867, 0.0507], ["O", "2i", 0.4166, 0.1909, 0.3778], ["O", "2i", 0.4645, 0.1072, 0.8225], ["O", "2i", 0.471, 0.0877, 0.6213]], "relaxed_in": "r²SCAN", "before_relaxation": {"source": "a calculated one from the Materials Project", "space_group": "R-3", "cell": {"a": 11.837, "c": 28.802}, "sites": [["Ta", "3a", 0, 0, 0], ["Ta", "9d", 0.5, 0, 0.5], ["Ta", "9e", 0.5, 0, 0], ["P", "6c", 0, 0, 0.1951], ["P", "6c", 0, 0, 0.3054], ["P", "18f", 0.0154, 0.2539, 0.5642], ["P", "18f", 0.0257, 0.2616, 0.0653], ["O", "6c", 0, 0, 0.2502], ["O", "18f", 0.0048, 0.8652, 0.9598], ["O", "18f", 0.0059, 0.3595, 0.5341], ["O", "18f", 0.0083, 0.3518, 0.032], ["O", "18f", 0.0083, 0.5113, 0.7483], ["O", "18f", 0.0093, 0.8665, 0.4583], ["O", "18f", 0.0287, 0.598, 0.0578], ["O", "18f", 0.0387, 0.6027, 0.5595], ["O", "18f", 0.0545, 0.1402, 0.8205], ["O", "18f", 0.0565, 0.1403, 0.321]]}}, "notes_on_the_results": {"notes": ["DFT reaches this structure both by itself and after a learned potential has taken the relaxation's first steps. No distortion of lower symmetry was looked for, except any that an order of spins or orbitals brings, so the crystal may be unstable against one.", "The crystal's relaxation began in space group R-3 with 79 atoms in the primitive cell, and didn't keep that symmetry.", "Through its 6 O, each Ta shares corners with 6 P. Through its 4 O, each P shares corners with 2 to 3 Ta and 1 P (P–O–P 134 to 145°).", "Another structure of this formula, one from the Materials Project in space group R-3, lies 4 meV per atom above the crystal, which counts as a tie, and has nearly the same volume.", "The magnetic order is undecided, since the lowest states are too close to rank with confidence.", "The starting structure's symmetry leaves electrons in a partly filled degenerate level, so strains that split it were tried too, and led to this state.", "Its Fermi level lies about 0.3 eV above a gap of about 2.9 eV, with 3 electrons between them for every 79 atoms. A functional without exact exchange, or a high symmetry, can spread out a carrier that the real crystal traps."]}, "run_times": {"relaxation_and_ground_state": ["The learned potential PET-MAD, first guess at the structure, which DFT may not use (79 atoms): 28 s on 4 vCPUs (Intel Xeon).", "r²SCAN single point, 10 runs (79 atoms): from 36 s (16 k-points, light settings) to 4.0 min (16 k-points, spin-polarised, light settings) on 4 vCPUs, summing to 20 min.", "r²SCAN single point, 3 runs (spin-polarised): from 74 s (158 atoms, 16 k-points, light settings) to 75 s (79 atoms, 98 k-points) on 16 vCPUs, summing to 3.7 min.", "r²SCAN relaxation, 3 runs (79 atoms, spin-polarised): from 1.9 min (16 k-points, 15 steps) to 17 min (48 k-points, 21 steps) on 16 vCPUs (AMD EPYC), summing to 23 min.", "r²SCAN single point, 10 runs (79 atoms, spin-polarised): from 30 s (3×3×3 k-mesh, light settings) to 3.5 min (108 k-points) on 16 vCPUs, summing to 15 min.", "r²SCAN single point, 3 runs (spin-polarised, light settings): from 4 s (79 atoms, 24 k-points) to 9 s (158 atoms, 12 k-points) on one H100 GPU, summing to 18 s.", "r²SCAN relaxation, 3 runs (spin-polarised): from 3.0 min (79 atoms, 48 k-points, 5 steps) to 30 min (158 atoms, 24 k-points, 11 steps) on 16 vCPUs, summing to 54 min.", "r²SCAN relaxation (158 atoms, 49 k-points, spin-polarised, 2 steps): 34 s on one H100 GPU.", "r²SCAN single point with band energies, 2 runs (79 atoms, 108 k-points, spin-polarised): 4.3 min (bands at 37 k-points) and 6.9 min (bands at 112 k-points) on 16 vCPUs (AMD EPYC).", "r²SCAN single point with density of states (79 atoms, 3×3×3 k-mesh, 6×6×6 k-mesh for the density of states, spin-polarised): 11 min on 16 vCPUs (AMD EPYC).", "r²SCAN+SOC single point with density of states (79 atoms, 3×3×3 k-mesh, 6×6×6 k-mesh for the density of states): 2.3 h on 16 vCPUs (AMD EPYC).", "Together these used 70 vCPU-hours and 53 s of an H100."]}}